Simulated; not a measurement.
{"formula": "CaMnNiAs2", "space_group": "I-4m2", "property": "relaxed structure and formation energy", "method": {"name": "r²SCAN", "program": "dft", "known_error": "On magnetic metals in our tests, it missed measured formation enthalpies by 0.08 eV per atom and volumes by 2% on average. Its competing phases and elements may have used any of our builds. Put on one zero, their energies agreed within 0.13 meV per atom in nine of ten, but about one magnetic run in fifty ended in another state."}, "notes": ["A learned potential took the relaxation's first steps, and DFT finished it. No distortion of lower symmetry was looked for, except any that an order of spins or orbitals brings, so the crystal may be unstable against one.", "The hull is built from a list of measured and predicted phases of these elements, in the same method. Most of those were relaxed by a learned potential and then loosely by DFT, which in a few left the potential's cell as it was.", "In our tests the cohesive energies of 22 transition metals missed by 0.4 eV per atom on average, and a compound carries its elements' errors in proportion.", "The states at the Fermi level are averaged over about 0.1 eV.", "Our list of phases has no other structure of this formula, so none was compared.", "r²SCAN can give a metal moments that are too large, or that the real one lacks, and can choose the wrong order."], "caution": "Some of these results are doubtful; see the notes after them.", "values": {"formation_energy_eV_per_atom": -0.722, "energy_above_hull_meV_per_atom": 100, "cohesive_energy_eV_per_atom": 3.86, "band_gap_eV": 0.0, "states_at_fermi_level_per_eV_per_atom": 0.53, "unenhanced_sommerfeld_coefficient_mJ_per_K2_per_mol_of_atoms": 1.24, "density_g_per_cm3": 5.58, "volume_Å3_per_atom": 18.08, "magnetic_order": "ferromagnetic", "kind_of_order_is_decided_in_this_method": false, "net_moment_μB_per_formula_unit": 3.55, "dimensions_of_bonding": 3, "is_polar": false, "nearest_neighbours_Å": {"Mn–As": 2.42, "Ni–As": 2.42, "Ca–As": 3.18}, "neighbours": {"Ca": "8 As at 3.18 Å [distorted CaAs₈ cube]", "Mn": "4 As at 2.42 Å and 4 Ni at 2.81 Å [MnAs₄ tetrahedron]", "Ni": "4 As at 2.42 Å and 4 Mn at 2.81 Å [NiAs₄ tetrahedron]", "As": "2 Mn at 2.42 Å, 2 Ni at 2.42 Å and 4 Ca at 3.18 Å"}, "shortest_distances_of_other_pairs_Å": {"Ca–Mn": 3.48, "Ca–Ni": 3.48, "Ca–Ca": 3.98, "Mn–Mn": 3.98, "Ni–Ni": 3.98}, "lowest_mixture_of_other_formulas": [{"formula": "CaMn2As2", "space_group": "P-3m1", "share_of_atoms": 0.5, "formation_energy_eV_per_atom": -0.918, "structure_is_from": "the Materials Project"}, {"formula": "CaNi2As2", "space_group": "I4/mmm", "share_of_atoms": 0.5, "formation_energy_eV_per_atom": -0.726, "structure_is_from": "the Materials Project"}], "energy_above_that_mixture_meV_per_atom": 100}, "structure": {"cell": {"a": 3.98, "c": 11.41}, "sites": [["Ca", "2a", 0, 0, 0], ["Mn", "2c", 0, 0.5, 0.25], ["Ni", "2d", 0, 0.5, 0.75], ["As", "4e", 0, 0, 0.3711]], "relaxed_in": "r²SCAN", "before_relaxation": {"source": "a calculated one from the Alexandria database", "space_group": "I-4m2", "cell": {"a": 3.878, "c": 11.593}, "sites": [["Ca", "2a", 0, 0, 0], ["Mn", "2c", 0, 0.5, 0.25], ["Ni", "2d", 0, 0.5, 0.75], ["As", "4e", 0, 0, 0.364]]}}, "notes_on_the_results": {"notes": ["Through its 8 As, Ca shares faces with 4 Ca, edges with 4 Ca, 4 Mn and 4 Ni, and corners with 8 Mn and 8 Ni. Through its 4 As, Mn shares edges with 4 Ca and 4 Ni, and corners with 8 Ca and 4 Mn (Mn–As–Mn 110°). Through its 4 As, Ni shares edges with 4 Ca and 4 Mn, and corners with 8 Ca and 4 Ni (Ni–As–Ni 110°).", "The formation energy is relative to fcc Ca, antiferromagnetic δ-Mn (lower in r²SCAN than its usual form), ferromagnetic fcc Ni and black As (not its usual form).", "The magnetic order is undecided, since the lowest states are too close to rank with confidence."]}, "run_times": {"relaxation_and_ground_state": ["The learned potential PET-OMat, first guess at the structure, which DFT may not use (5 atoms): 13 s on 4 vCPUs (AMD EPYC).", "r²SCAN single point, 8 runs (spin-polarised): from 7 s (5 atoms, 100 k-points) to 38 s (5 atoms, 1,568 k-points) on 4 vCPUs (AMD EPYC), summing to 2.5 min.", "r²SCAN single point, 4 runs (spin-polarised): from 12 s (10 atoms, 486 k-points) to 45 s (20 atoms, 392 k-points) on 16 vCPUs (AMD EPYC), summing to 95 s.", "r²SCAN relaxation (5 atoms, 512 k-points, spin-polarised, 7 steps): 36 s on 4 vCPUs (AMD EPYC).", "r²SCAN relaxation, 3 runs (spin-polarised, 5 steps): from 11 s (10 atoms, 200 k-points) to 31 s (20 atoms, 100 k-points) on 16 vCPUs (AMD EPYC), summing to 60 s.", "r²SCAN single point with band energies (5 atoms, 1,568 k-points, bands at 210 k-points, spin-polarised): 24 s on 16 vCPUs (AMD EPYC).", "Together these used 61 vCPU-minutes."]}}